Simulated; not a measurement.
{"material": "P6₃/mmc Mg(10-11) on Cmcm ZrSi₂(021)", "family": "joints between two conductors", "design": {"substrate": "ZrSi2", "film": "Mg", "fit": 1}, "method": "One abrupt interface between two stoichiometric slabs in vacuum, at 0 K, with the film strained to the substrate. Indices are on the axes of each space group's standard setting. Each crystal was relaxed beforehand in r²SCAN+rVV10 in VASP. The learned potential PET-MAD ranked its faces and endings, and with D3 chose the arrangement, and but for magnetic metals and some other magnets set the film's thinning and inner displacements and each slab's far face, which DFT holds as they are. r²SCAN+rVV10 in our DFT code (PAW, 480 eV, dipole correction) relaxed up to 6 Å on each side of the interface, and the same atoms of each slab alone, for up to three pairs of endings. The values are those of the pair with the highest work of separation less the cost of its two cuts, which is the potential's less what the bare slabs gain in DFT.", "check_against_measurements": {"summary": "The works were compared with published values for 30 pairs. The 6 pairs of solid elements, whose values rest on estimated surface energies, were 0.27 J/m² off (root mean square), but the 24 of a metal on a carbide, nitride or boride, mostly measured as liquid drops and then raised by 28% (the median by which the solid metals' calculated surface energies exceed their liquids' measured surface tensions), were 1.3 J/m² too high on average, and their differences hardly beat predicting none (1.15 against 1.26 J/m²). The work functions of 41 faces, nearly all of elements, were 0.31 eV off, and 0.11 eV too low on average. Works between other compounds, and the distance, are unchecked. About a fifth of the library was added after this comparison: most of its magnets, ordered alloys and semimetals, every crystal of over 24 atoms, and those with Pr, Nd or a noble gas.", "properties": {"work of separation": {"bar": "missed, with an error in a change of 1.18 J/m², against a bar of 0.45 and 1.44 for predicting no change", "least_change_taken_as_resolved": "1.45 J/m²"}, "contact potential": {"bar": "missed, with an error in a change of 0.41 eV, against a bar of 0.30 and 0.82 for predicting no change", "least_change_taken_as_resolved": "0.45 eV"}}}, "warnings": ["Nothing tests how far the two crystals would react in time, or whether this interface could be grown. Other faces, endings or oxygen contents can give very different values."], "substrate": {"formula": "ZrSi2", "space_group": "Cmcm", "lattice_lengths_A": [3.682, 14.811, 3.664], "face": "(021)", "cells_in_the_ending": 1, "outer_planes_before_relaxing": "Si, Si at 0.3 Å, Zr₂ at 1.2 Å, Si at 2.0 Å", "on_the_relaxed_bare_face": "each element's outermost atom lies at a depth of 0.0 Å for Si and 1.1 Å for Zr", "bare_work_function_eV": 4.89}, "film": {"formula": "Mg", "space_group": "P6_3/mmc", "lattice_lengths_A": [3.142, 3.142, 5.236], "face": "(10-11)", "cells_in_the_ending": 1, "outer_planes_before_relaxing": "Mg, Mg at 0.4 Å, Mg at 2.4 Å, Mg at 2.8 Å", "note": "The lattice lengths are the unstrained crystal's, and the bare levels the strained film's.", "bare_work_function_eV": 3.85}, "fit": "8 cells of Mg(10-11) on 5 of ZrSi₂(021), with [1-543] along [31-2], in 152.1 Å² and 200 atoms; the film is strained by +1.8% and +0.7% in the plane and −0.9% along its normal", "values": {"work_of_separation_J_per_m2": 1.91, "shortest_distance_across_A": 2.59, "contact_potential_eV": -1.03}, "standard_errors": {}, "definitions": {"work_of_separation_J_per_m2": "The energy to part the interface into two relaxed slabs, with the film still strained.", "shortest_distance_across_A": "The shortest distance between an atom of the substrate and one of the film.", "contact_potential_eV": "The film's work function less the substrate's, on the bare faces that join."}, "search": ["the learned potential PET-MAD, with D3's dispersion, relaxed 32 placings, and has a work of separation of 2.13 J/m² for this one", "ZrSi₂ ends, before relaxing and in one cell of its face, in Si, Si at 0.3 Å, Zr₂ at 1.2 Å, Si at 2.0 Å", "Mg ends, before relaxing and in one cell of its face, in Mg, Mg at 0.4 Å, Mg at 2.4 Å, Mg at 2.8 Å"], "other_endings": [], "bonding": "shortest distance across 2.59 Å (Mg–Si, the film's atom first); contacts within 1.17 times their covalent radii and 0.7 Å of both atoms' shortest: Mg–Si 18.4 per nm² at 2.59–2.94 Å, Mg–Zr 7.9 per nm² at 3.03–3.50 Å", "structure": {"cell_A": [[5.523, 8.262, 0.0], [-12.887, 8.262, 0.0], [0.0, 0.0, 38.4]], "symbols": "Si Si Zr Zr Si Si Si Si Zr Zr Si Si Si Si Zr Zr Si Si Si Si Zr Zr Si Si Si Si Zr Zr Si Si Si Si Zr Zr Si Si Si Si Zr Zr Si Si Si Si Zr Zr Si Si Si Si Zr Zr Si Si Si Si Zr Zr Si Si Si Si Zr Zr Si Si Si Si Zr Zr Si Si Si Si Zr Zr Si Si Si Si Zr Zr Si Si Si Si Zr Zr Si Si Si Si Zr Zr Si Si Si Si Zr Zr Si Si Si Si Zr Zr Si Si Si Si Zr Zr Si Si Si Si Zr Zr Si Si Mg Mg Mg Mg Mg Mg Mg Mg Mg Mg Mg Mg Mg Mg Mg Mg Mg Mg Mg Mg Mg Mg Mg Mg Mg Mg Mg Mg Mg Mg Mg Mg Mg Mg Mg Mg Mg Mg Mg Mg Mg Mg Mg Mg Mg Mg Mg Mg Mg Mg Mg Mg Mg Mg Mg Mg Mg Mg Mg Mg Mg Mg Mg Mg Mg Mg Mg Mg Mg Mg Mg Mg Mg Mg Mg Mg Mg Mg Mg Mg", "substrate_atoms": 120, "positions_from_the_learned_potential_A": [[-7.36, 13.19, 7.38], [-7.36, 9.34, 7.85], [-5.52, 14.96, 8.46], [-5.52, 11.4, 8.62], [-5.52, 8.65, 9.32], [-7.36, 13.38, 9.7], [-7.36, 11.18, 10.63], [-11.05, 7.77, 11.06], [-5.52, 13.32, 11.72], [-5.52, 9.7, 11.98], [-7.36, 15.24, 12.65], [-7.36, 11.8, 13.0], [-7.36, 9.6, 13.95], [-5.52, 14.42, 14.3], [-5.53, 11.69, 14.98], [-7.37, 16.35, 15.24], [-7.36, 13.63, 15.89], [-7.37, 10.2, 16.32], [-11.04, 7.99, 17.2], [-5.53, 12.79, 17.6], [-5.51, 10.05, 18.27], [-7.34, 14.71, 18.43], [-7.39, 12.02, 19.16], [-7.23, 8.09, 19.66], [-3.68, 13.19, 7.38], [-3.68, 9.34, 7.85], [-7.36, 6.7, 8.46], [-1.84, 11.4, 8.62], [-1.84, 8.65, 9.32], [-3.68, 13.38, 9.7], [-3.68, 11.18, 10.63], [-7.36, 7.77, 11.06], [-7.36, 5.05, 11.72], [-1.84, 9.7, 11.98], [-9.21, 6.97, 12.65], [-3.68, 11.8, 13.0], [-3.68, 9.6, 13.95], [-7.36, 6.16, 14.3], [-1.84, 11.69, 14.97], [-9.19, 8.09, 15.24], [-3.69, 13.63, 15.89], [-3.68, 10.2, 16.29], [-7.35, 8.03, 17.27], [-1.85, 12.82, 17.54], [-1.85, 10.04, 18.29], [-9.21, 6.49, 18.44], [-3.65, 12.08, 19.06], [-3.75, 8.32, 19.62], [-5.52, 4.93, 7.38], [0.0, 9.34, 7.85], [-3.68, 6.7, 8.46], [-3.68, 3.14, 8.62], [1.84, 8.65, 9.32], [-5.52, 5.12, 9.7], [-0.0, 11.18, 10.63], [-3.68, 7.77, 11.06], [-3.68, 5.05, 11.72], [1.84, 9.7, 11.98], [-5.52, 6.97, 12.65], [0.0, 11.8, 13.0], [-0.0, 9.6, 13.95], [-3.68, 6.16, 14.3], [-3.68, 3.42, 14.97], [-5.52, 8.09, 15.25], [-5.51, 5.36, 15.87], [0.01, 10.2, 16.32], [-3.68, 8.03, 17.25], [-3.67, 4.49, 17.58], [1.83, 10.0, 18.36], [-5.48, 6.43, 18.41], [-5.56, 3.81, 19.03], [-0.1, 8.17, 19.58], [1.84, 4.93, 7.38], [-11.04, 9.34, 7.85], [3.68, 6.7, 8.46], [-9.21, 11.4, 8.62], [-9.2, 8.65, 9.32], [1.84, 5.12, 9.7], [1.84, 2.92, 10.63], [3.68, 7.77, 11.06], [-9.2, 13.32, 11.72], [-9.21, 9.7, 11.98], [1.84, 6.97, 12.65], [1.84, 3.53, 13.0], [-11.05, 9.6, 13.95], [3.68, 6.16, 14.3], [-9.2, 11.69, 14.98], [1.84, 8.09, 15.24], [1.85, 5.36, 15.88], [-11.04, 10.2, 16.32], [3.69, 7.99, 17.24], [-9.2, 12.79, 17.6], [-9.2, 10.03, 18.36], [1.8, 6.48, 18.39], [1.85, 3.82, 19.11], [-11.09, 8.28, 19.53], [-1.84, 4.93, 7.38], [3.68, 9.34, 7.85], [0.0, 6.7, 8.46], [-0.0, 3.14, 8.62], [0.0, 0.39, 9.32], [-1.84, 5.12, 9.7], [-1.84, 2.92, 10.63], [0.0, 7.77, 11.06], [0.0, 5.05, 11.72], [-0.0, 1.44, 11.98], [-1.84, 6.97, 12.65], [-1.84, 3.53, 13.0], [-1.84, 1.34, 13.95], [-0.0, 6.16, 14.3], [-0.0, 3.42, 14.98], [-1.85, 8.09, 15.24], [-1.84, 5.36, 15.88], [-1.85, 1.92, 16.32], [-0.03, 8.0, 17.22], [0.02, 4.53, 17.57], [0.0, 1.76, 18.3], [-1.89, 6.44, 18.44], [-1.78, 3.74, 19.04], [3.67, 8.12, 19.63], [-6.69, 6.52, 31.02], [-7.76, 9.6, 30.67], [-8.63, 7.3, 28.66], [-6.23, 5.17, 28.23], [-7.58, 9.08, 26.25], [-8.17, 5.92, 25.86], [-9.55, 9.78, 23.92], [-7.19, 7.68, 23.48], [-7.61, 5.32, 20.9], [-9.22, 8.24, 21.31], [-3.7, 7.55, 31.02], [-4.76, 10.63, 30.67], [-5.64, 8.33, 28.66], [-3.24, 6.2, 28.23], [-4.59, 10.11, 26.25], [-5.17, 6.95, 25.86], [-6.52, 10.9, 23.95], [-4.13, 8.83, 23.57], [-5.08, 6.88, 21.53], [-5.98, 9.77, 21.3], [-4.16, 13.75, 31.02], [-10.75, 8.57, 30.67], [-6.1, 14.53, 28.66], [-3.7, 12.4, 28.23], [-10.57, 8.04, 26.25], [-5.63, 13.15, 25.86], [0.38, 0.65, 23.95], [-10.24, 6.6, 23.51], [-5.51, 13.06, 20.93], [-7.24, 15.9, 21.4], [-7.15, 12.71, 31.02], [4.67, 7.53, 30.67], [-9.09, 13.49, 28.66], [-6.69, 11.37, 28.23], [-8.04, 15.27, 26.25], [-8.63, 12.12, 25.86], [3.08, 7.71, 23.9], [-7.62, 13.76, 23.43], [-8.48, 11.25, 21.56], [3.5, 5.56, 20.71], [-0.25, 2.39, 31.02], [-1.31, 5.47, 30.67], [-2.19, 3.17, 28.66], [0.21, 1.04, 28.23], [-1.14, 4.95, 26.25], [-1.72, 1.79, 25.86], [-3.07, 5.72, 23.77], [-0.68, 3.64, 23.48], [-1.68, 2.01, 21.17], [-3.51, 4.51, 20.86], [-10.15, 11.68, 31.02], [1.68, 6.5, 30.67], [0.8, 4.2, 28.66], [-9.69, 10.34, 28.23], [1.86, 5.98, 26.25], [1.27, 2.82, 25.86], [-0.02, 6.72, 23.8], [2.27, 4.59, 23.37], [1.46, 2.23, 21.28], [0.03, 5.17, 20.79], [2.28, 9.62, 31.02], [-4.3, 4.44, 30.67], [0.34, 10.4, 28.66], [2.74, 8.27, 28.23], [-4.13, 3.91, 26.25], [0.81, 9.02, 25.86], [-6.03, 4.62, 23.6], [-3.66, 2.47, 23.44], [1.66, 8.0, 21.44], [-0.08, 10.47, 21.06], [-0.71, 8.58, 31.02], [-1.77, 11.66, 30.67], [-2.65, 9.36, 28.66], [-0.25, 7.24, 28.23], [-1.6, 11.14, 26.25], [-2.18, 7.99, 25.86], [-3.56, 11.99, 23.75], [-1.18, 9.77, 23.61], [-1.93, 7.63, 21.51], [-3.12, 10.51, 21.15]], "relaxed_positions_A": [[-7.36, 13.19, 7.38], [-7.36, 9.34, 7.85], [-5.52, 14.96, 8.46], [-5.52, 11.4, 8.62], [-5.52, 8.65, 9.32], [-7.36, 13.38, 9.7], [-7.36, 11.18, 10.63], [-11.05, 7.77, 11.06], [-5.52, 13.32, 11.72], [-5.52, 9.7, 11.98], [-7.36, 15.24, 12.65], [-7.36, 11.8, 13.0], [-7.36, 9.6, 13.95], [-5.52, 14.42, 14.3], [-5.52, 11.69, 14.98], [-7.37, 16.35, 15.25], [-7.37, 13.61, 15.91], [-7.37, 10.18, 16.31], [-11.05, 7.99, 17.22], [-5.53, 12.78, 17.64], [-5.5, 10.03, 18.28], [-7.35, 14.72, 18.44], [-7.38, 12.0, 19.18], [-7.25, 8.16, 19.65], [-3.68, 13.19, 7.38], [-3.68, 9.34, 7.85], [-7.36, 6.7, 8.46], [-1.84, 11.4, 8.62], [-1.84, 8.65, 9.32], [-3.68, 13.38, 9.7], [-3.68, 11.18, 10.63], [-7.36, 7.77, 11.06], [-7.36, 5.05, 11.72], [-1.84, 9.7, 11.98], [-9.21, 6.97, 12.65], [-3.68, 11.8, 13.0], [-3.68, 9.6, 13.95], [-7.36, 6.16, 14.3], [-1.84, 11.69, 14.97], [-9.2, 8.09, 15.26], [-3.69, 13.62, 15.91], [-3.68, 10.19, 16.29], [-7.35, 8.02, 17.28], [-1.84, 12.79, 17.6], [-1.85, 10.02, 18.3], [-9.21, 6.49, 18.45], [-3.66, 12.06, 19.1], [-3.75, 8.33, 19.63], [-5.52, 4.93, 7.38], [0.0, 9.34, 7.85], [-3.68, 6.7, 8.46], [-3.68, 3.14, 8.62], [1.84, 8.65, 9.32], [-5.52, 5.12, 9.7], [-0.0, 11.18, 10.63], [-3.68, 7.77, 11.06], [-3.68, 5.05, 11.72], [1.84, 9.7, 11.98], [-5.52, 6.97, 12.65], [0.0, 11.8, 13.0], [0.0, 9.6, 13.95], [-3.68, 6.16, 14.3], [-3.68, 3.42, 14.98], [-5.52, 8.09, 15.26], [-5.52, 5.35, 15.89], [0.0, 10.19, 16.31], [-3.68, 8.03, 17.27], [-3.68, 4.48, 17.61], [1.83, 9.98, 18.34], [-5.49, 6.44, 18.41], [-5.53, 3.8, 19.07], [-0.09, 8.22, 19.58], [1.84, 4.93, 7.38], [-11.04, 9.34, 7.85], [3.68, 6.7, 8.46], [-9.21, 11.4, 8.62], [-9.2, 8.65, 9.32], [1.84, 5.12, 9.7], [1.84, 2.92, 10.63], [3.68, 7.77, 11.06], [-9.2, 13.32, 11.72], [-9.21, 9.7, 11.98], [1.84, 6.97, 12.65], [1.84, 3.53, 13.0], [-11.05, 9.6, 13.95], [3.68, 6.16, 14.3], [-9.21, 11.69, 14.98], [1.84, 8.09, 15.25], [1.84, 5.35, 15.89], [-11.04, 10.19, 16.32], [3.68, 7.99, 17.25], [-9.2, 12.77, 17.64], [-9.2, 10.01, 18.34], [1.8, 6.47, 18.41], [1.85, 3.78, 19.12], [-11.07, 8.3, 19.55], [-1.84, 4.93, 7.38], [3.68, 9.34, 7.85], [0.0, 6.7, 8.46], [-0.0, 3.14, 8.62], [0.0, 0.39, 9.32], [-1.84, 5.12, 9.7], [-1.84, 2.92, 10.63], [0.0, 7.77, 11.06], [0.0, 5.05, 11.72], [-0.0, 1.44, 11.98], [-1.84, 6.97, 12.65], [-1.84, 3.53, 13.0], [-1.84, 1.34, 13.95], [0.0, 6.16, 14.3], [-0.0, 3.42, 14.98], [-1.85, 8.09, 15.25], [-1.84, 5.35, 15.9], [-1.85, 1.91, 16.32], [-0.03, 8.0, 17.24], [0.0, 4.51, 17.6], [0.0, 1.74, 18.31], [-1.88, 6.44, 18.45], [-1.8, 3.72, 19.06], [3.66, 8.15, 19.64], [-6.69, 6.51, 31.15], [-7.76, 9.59, 30.8], [-8.64, 7.29, 28.79], [-6.24, 5.16, 28.36], [-7.58, 9.07, 26.38], [-8.17, 5.91, 25.99], [-9.55, 9.79, 24.02], [-7.18, 7.67, 23.58], [-7.62, 5.33, 20.96], [-9.21, 8.23, 21.37], [-3.7, 7.54, 31.15], [-4.76, 10.62, 30.8], [-5.64, 8.32, 28.79], [-3.24, 6.2, 28.36], [-4.59, 10.1, 26.38], [-5.18, 6.95, 25.99], [-6.53, 10.9, 24.03], [-4.12, 8.81, 23.66], [-5.07, 6.89, 21.57], [-5.98, 9.78, 21.34], [-4.16, 13.74, 31.15], [-10.75, 8.56, 30.8], [-6.1, 14.52, 28.79], [-3.7, 12.39, 28.36], [-10.57, 8.04, 26.38], [-5.64, 13.14, 25.99], [0.39, 0.64, 24.05], [-10.22, 6.6, 23.59], [-5.53, 13.07, 21.0], [-7.24, 15.91, 21.44], [-7.16, 12.71, 31.15], [4.67, 7.53, 30.8], [-9.1, 13.49, 28.79], [-6.7, 11.36, 28.36], [-8.04, 15.27, 26.38], [-8.63, 12.11, 25.99], [3.06, 7.74, 24.01], [-7.61, 13.77, 23.51], [-8.48, 11.27, 21.61], [3.49, 5.57, 20.75], [-0.25, 2.38, 31.15], [-1.31, 5.46, 30.8], [-2.19, 3.16, 28.79], [0.21, 1.03, 28.36], [-1.14, 4.94, 26.38], [-1.72, 1.78, 25.99], [-3.08, 5.74, 23.85], [-0.68, 3.63, 23.58], [-1.69, 2.0, 21.24], [-3.46, 4.54, 20.96], [-10.15, 11.67, 31.15], [1.68, 6.49, 30.8], [0.8, 4.19, 28.79], [-9.69, 10.33, 28.36], [1.86, 5.97, 26.38], [1.27, 2.81, 25.99], [-0.03, 6.73, 23.9], [2.29, 4.59, 23.46], [1.47, 2.22, 21.36], [0.03, 5.16, 20.85], [2.28, 9.61, 31.15], [-4.3, 4.43, 30.8], [0.34, 10.39, 28.79], [2.74, 8.26, 28.36], [-4.13, 3.9, 26.38], [0.81, 9.01, 25.99], [-6.04, 4.63, 23.69], [-3.66, 2.48, 23.56], [1.64, 7.96, 21.5], [-0.05, 10.47, 21.12], [-0.71, 8.57, 31.15], [-1.77, 11.66, 30.8], [-2.65, 9.35, 28.79], [-0.25, 7.23, 28.36], [-1.6, 11.13, 26.38], [-2.18, 7.98, 25.99], [-3.56, 11.98, 23.87], [-1.16, 9.75, 23.71], [-1.92, 7.62, 21.55], [-3.11, 10.51, 21.22]], "largest_force_eV_per_A": 0.018}, "run_times": ["structure search with the learned potential PET-MAD and D3 (200 atoms): 309 s on 16 vCPUs (AMD EPYC).", "r²SCAN+rVV10 relaxation of a slab in our DFT code, 3 runs (80 to 200 atoms): 23 to 427 s each on 16 vCPUs (AMD EPYC).", "r²SCAN+rVV10 single point of a slab in our DFT code, 3 runs (80 to 200 atoms): 39 to 267 s each on 16 vCPUs (AMD EPYC, Intel Xeon)."]}